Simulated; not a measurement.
{"formula": "Eu5O4(SeO3)2I3", "space_group": "C2/m", "property": "magnetic ground state among collinear orders", "method": {"name": "r²SCAN", "program": "dft", "known_error": "On compounds whose moments are Eu's in our tests, it told rightly whether a magnet has a net moment or is an antiferromagnet in 40 of 65, gave a net moment to 25 of the 51 antiferromagnets, and gave moments to all 6 that have no magnetic order. Its competing phases and elements may have used any of our builds. Put on one zero, their energies agreed within 0.13 meV per atom in nine of ten, but about one magnetic run in fifty ended in another state."}, "notes": ["The moments are spins alone, and a site's is that within a sphere whose radius is about 0.4 of its atom's shortest bond.", "A label such as Eu1 counts that element's sites, in the structure's order.", "The values with spin–orbit coupling rest on a further run, with no atom moved and the spins started along c. All the others leave it out.", "The polarisation is averaged over about 0.1 eV.", "r²SCAN can make the volume of a compound of divalent Eu 5% too small. It also binds trivalent Eu too weakly, by about 0.6 eV for each Eu atom beyond its usual error, in our test against measurement.", "r²SCAN can choose the wrong magnetic order in a metal."], "caution": "Some of these results are doubtful; see the notes after them.", "values": {"magnetic_order": "ferromagnetic", "kind_of_order_is_decided_in_this_method": false, "net_moment_μB_per_formula_unit": 30.0, "magnetisation_T": 0.91, "site_moments_μB": {"Eu1": 6.03, "Eu2": 6.04, "Eu3": 6.08, "I1": -0.28, "I2": -0.12, "O3": -0.14}, "spin_polarisation_at_fermi_level_percent": 99, "whole_band_gap_of_the_insulating_spin_eV": 3.62, "with_spin_orbit": {"sizes_of_spin_moments_μB": {"Eu": 6.03, "I": {"from": 0.13, "to": 0.25}}, "net_spin_moment_μB_per_formula_unit": 29.95}, "without_it_on_the_same_k_points": {"sizes_of_spin_moments_μB": {"Eu": 6.05, "I": {"from": 0.12, "to": 0.28}}, "net_spin_moment_μB_per_formula_unit": 30.0}, "list_of_orders": [{"order": "parallel spins", "energy_meV_per_magnetic_atom": 0}, {"order": "spins opposed in none of the Eu2–Eu2 pairs at 3.61 Å, none of the Eu2–Eu3 pairs at 3.64 Å, none of the Eu1–Eu2 pairs at 3.81 Å and all of the Eu3–Eu3 pairs at 7.19 Å", "energy_meV_per_magnetic_atom": 4.7}, {"order": "spins opposed in none of the Eu2–Eu2 pairs at 3.61 Å, none of the Eu2–Eu3 pairs at 3.64 Å, all of the Eu1–Eu2 pairs at 3.81 Å and none of the Eu3–Eu3 pairs at 7.19 Å", "energy_meV_per_magnetic_atom": 6.5}]}, "structure": {"cell": {"a": 12.669, "b": 5.546, "c": 11.007, "beta": 94.42}, "sites": [["Eu", "2a", 0, 0, 0], ["Eu", "4i", 0.2959, 0, 0.0952], ["Eu", "4i", 0.3841, 0, 0.7878], ["Se", "4i", 0.0758, 0, 0.7207], ["I", "2d", 0, 0.5, 0.5], ["I", "4i", 0.1986, 0, 0.3698], ["O", "4i", 0.2034, 0, 0.7728], ["O", "8j", 0.0379, 0.2364, 0.8108], ["O", "8j", 0.1475, 0.2509, 0.0533]], "relaxed_in": "r²SCAN", "starting_structure": "a guess, made by putting other elements into another crystal's structure, and relaxing or resizing it with learned potentials"}, "ground_state": {"method": "r²SCAN", "program": "dft", "energy_above_hull_meV_per_atom": 0}, "notes_on_the_results": {"notes": ["By their coarse meshes of k-points, the list's energies can be several meV off.", "Its Eu has a moment of about 6 μB, which marks it as trivalent, or nearly so. The real trivalent ion has no moment in its ground state, since its orbital moment, which is left out here, cancels its spin. r²SCAN also puts its one empty majority-spin 4f level at or just above the Fermi level, which closes any real gap or makes it far too narrow.", "The magnetic order is undecided, since the lowest states are too close to rank with confidence. One of them has opposed spins and no net moment, and the values are for another. The pairs that I bridges at over 140° are Eu–I–Eu at 7.19 Å (180°).", "This is the lowest state found from 32 collinear starts. The list's distances and energies, per Eu, are from rougher runs with fewer k-points, on the structure relaxed from parallel spins. With the full k-points, and relaxed only where that promised a gain, the best other state lies 3.9 meV per Eu higher. The list leaves out further states, from +8.4 up.", "It is a half-metal, with its gap in the minority spin. r²SCAN puts europium's filled 4f states too high, which often closes a gap, and then makes its magnetic order and spin polarisation unreliable. In that functional the crystal's electrons nearly fill whole bands, so the real one may well be a semiconductor.", "Spin–orbit coupling takes the ground state's density of states at the Fermi level from 0.55 to 0.74 per eV per atom. So large a change may come from a sharp peak, and is then unreliable."]}}